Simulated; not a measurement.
{"formula": "GeSi", "crystal": "ordered SiGe", "space_group": "F-43m", "property": "how much a point defect lowers the lattice thermal conductivity", "of": {"defect": "Rh on Ge's site", "site": "4a (0, 0, 0)", "charge": 0, "unpaired_electrons": 1, "guest's_distance_from_that_site_in_r²SCAN_Å": 0.09, "masses_amu": {"Rh": 102.9, "Ge": 72.6}, "1e20_per_cm3_as_percent_of_the_atoms": 0.21}, "series": ["Defects on Ge's site in ordered SiGe, at a charge of 0, as scatterers of heat", "Rh on Ge's site in ordered SiGe, at each charge, as a scatterer of heat", "Rh on Ge's site in different crystals, at a charge of 0, as a scatterer of heat"], "method": {"programs": "VASP 6.6.1 for the forces, phono3py 4.13 for three-phonon scattering and the Boltzmann equation, FourPhonon 1.3 for four-phonon scattering, and our own scripts for the sum over the three lowest branches, isotope scattering (by Tamura's formula), relaxations, force constants and T-matrix", "steps": ["The defect's spin and starting structure were taken from a separate search of ours in VASP, among several structures. By that search's energies in r²SCAN, set against HSE06's band edges, this is its stable charge for Fermi levels from 0.36 to 0.78 eV above the valence-band top, in a gap of 1.09 eV.", "It was relaxed in r²SCAN in supercells of 64 and 216 sites, and from r²SCAN's structure in HSE06 and in PBEsol in 64, each at that method's own lattice constants, with its spin held. Since one k-point can distort a defect in the small supercell, r²SCAN relaxed it there with 4 symmetric ones, and the force that one alone then leaves was taken out of the other two methods' relaxations. Its distances and stretching constants are given for the large supercell in r²SCAN, and for the small one in the other two. ", "In each of those, force constants were calculated for the guest and its first neighbours, and for any far-moved or spin-bearing atoms and their neighbours, by moves of ±0.02 Å, with symmetry used for equivalent atoms. In r²SCAN's small supercell that was done for the nearest 17 atoms, out to about the second neighbours, and every method takes the outer ones' part from there. HSE06 and PBEsol take the change from the small supercell to the large one from r²SCAN. Further out, to about 11 Å, the change in the force constants comes from the defect's strain and the pure crystal's third-order constants.", "Each phonon's rate of scattering is the T-matrix's, which holds to all orders for one defect in an endless crystal (after Mingo and others, 2010). It's averaged over the defect's orientations, multiplied by the concentration, and added to the phonon's other rates. A rate that is given for a frequency is a weighted mean over the phonons within about 12% of it, each scaled to it as the fourth power (or within about 20% and as the square, for the pure crystal's). So near a sharp resonance it can be far from the rate at that very frequency. Mass and bonds interfere, so their separate parts don't add up to the whole. A resonance here is a frequency at which one scattering channel's phase shift rises through an odd multiple of π/2, where that channel scatters as strongly as it can. It may be sharp or very broad, and is counted only if the shift goes on by at least 0.1π before it falls back. The shifts are found with the crystal's spectrum smoothed over about 0.2% of its highest frequency, so a resonance that needs a sharper feature of that spectrum, such as a flat band's edge, isn't counted. In 200 tests on coarser grids of frequencies and wavevectors, 96% gave the same result within 3%. In the others the lowest resonance moved by up to 60%, or was found on only one grid.", "The pure crystal was relaxed in each method, at 0 K and with no thermal expansion. HSE06's was relaxed in r²SCAN with the hybrid's change in the forces and stress added, as found in a supercell of 64 atoms.", "Its harmonic force constants come from moving each atom by ±0.02 Å, in r²SCAN in a supercell of 216 atoms. HSE06's and PBEsol's are those, plus the method's own difference from r²SCAN in 64 atoms. Each supercell has one k-point, away from Γ, and a cutoff of 420 eV. The host's Ge has its d shell in the PAW core. The dipoles' long-range part has VASP's Born charges in PBEsol, and the electronic permittivity in r²SCAN from our DFT code.", "Its third- and fourth-order constants were fitted to the forces in small, randomly shaken supercells, in r²SCAN and in PBEsol. HSE06 has no fit of its own. It takes r²SCAN's, with the third order multiplied by 1.01, the ratio of the two methods' cubic forces in one shaken supercell.", "The conductivity is the lattice's alone, with three-phonon, four-phonon and natural isotope scattering, and is a mean over directions unless one is named. Relaxation times were summed over a mesh of 29,791 wavevectors, except in the three lowest branches, which our own script summed over 6,000 distinct ones that crowd towards Γ. There the three- and four-phonon rates are interpolated, with the three-phonon ones near Γ calculated on meshes two and four times as fine. For longer waves than were calculated, both are taken to fall as the square of the frequency. What the full solution of the Boltzmann equation adds to the relaxation times' result was taken from a mesh of 9,261 wavevectors, and the tunnelling between branches was added."], "known_error": "This method missed our pass mark against measurements at 300 K. For 11 impurities that give few free carriers, r²SCAN's added thermal resistivity is typically off by a factor of 1.6, either way, where the mark was 1.5. The worst three are off by 2.5 to 3, and the conductivity itself typically by 22%. Of 21 pairs of their samples that differ clearly, 15 are in the right order. A twelfth impurity gave no result. The change in the force constants is cut off beyond the nearest atoms, in every method alike. Against r²SCAN's own forces for a frozen sound wave, on ten dopants, that put the bonds' part of the scattering off by about 10% in the middle of the acoustic band, and by a typical factor of 1.5 (2.7 at worst) at the lowest frequencies tested, either way. Against published calculations of 12 defects, r²SCAN's added resistivity is within 40% for nine. For three shallow dopants it's about two to four times smaller than theirs, which we haven't explained."}, "results": {"r²SCAN": {"mean_conductivity_at_300_K_W_per_m_K": {"pure": 128, "1e17 per cm³": 125, "1e18 per cm³": 111, "1e19 per cm³": 77.4, "1e20 per cm³": 34.2, "1e21 per cm³": 11.0}, "defects_per_cm3_that_lower_it_by": {"a tenth": 6.7e+17, "half": 2e+19}, "with_1e20_defects_per_cm3": {"fall_at_300_K_percent": 73, "added_thermal_resistivity_at_300_K_m_K_per_kW": 21, "conductivity_at_300_K_with_part_of_the_scattering_W_per_m_K": {"the change of mass alone": 100, "the change of the bonds alone": 36.3}, "other_conductivities_W_per_m_K": {"at 200 K": {"pure": 194, "with_defects": 44.8}, "at 400 K": {"pure": 95.0, "with_defects": 28.9}, "at 600 K": {"pure": 61.1, "with_defects": 22.6}, "with boundaries that limit free paths to 20 nm, at 300 K": {"pure": 10.5, "with_defects": 7.57}, "with boundaries that limit free paths to 100 nm, at 300 K": {"pure": 29.5, "with_defects": 14.6}, "with boundaries that limit free paths to 1000 nm, at 300 K": {"pure": 73.1, "with_defects": 21.6}}, "below_which_half_of_the_heat_is_carried_by_relaxation_times_at_300_K": {"frequency_THz": {"pure": 2.1}, "free_path_nm": {"pure": 780}}, "mean_scattering_rates_of_phonons_at_300_K_per_ns": {"0.5 THz": {"by_the_defects": 0.27, "by_their_mass_alone": 0.0017, "by_their_bonds_alone": 0.26, "in_the_pure_crystal": 0.74}, "1 THz": {"by_the_defects": 8.9, "by_their_mass_alone": 0.031, "by_their_bonds_alone": 8.1, "in_the_pure_crystal": 1.9}, "1.5 THz": {"by_the_defects": 350, "by_their_mass_alone": 0.2, "by_their_bonds_alone": 260, "in_the_pure_crystal": 2.6}, "2 THz": {"by_the_defects": 90, "by_their_mass_alone": 1.1, "by_their_bonds_alone": 120, "in_the_pure_crystal": 4.0}, "3 THz": {"by_the_defects": 74, "by_their_mass_alone": 15, "by_their_bonds_alone": 59, "in_the_pure_crystal": 22}, "4 THz": {"by_the_defects": 68, "by_their_mass_alone": 10, "by_their_bonds_alone": 64, "in_the_pure_crystal": 33}}}, "lowest_resonance": {"frequency_THz": 1.6}, "the_guest's_neighbours": [{"to": "3 Si", "distance_Å": 2.3, "stretching_constant_eV_per_Å2": 8.9}, {"to": "1 Si", "distance_Å": 2.33, "stretching_constant_eV_per_Å2": 8.4}], "Ge's_neighbours_in_the_pure_crystal": [{"to": "4 Si", "distance_Å": 2.4, "stretching_constant_eV_per_Å2": 7.3}], "principal_stiffnesses_against_moving_that_atom_alone_eV_per_Å2": {"Rh": [13.8, 13.8, 16.7], "Ge in the pure crystal": [12.7, 12.7, 12.7]}}, "HSE06": {"no_result": "By the symmetry of its structure in HSE06, some of the guest's principal stiffnesses should be equal, but they came out 22% apart. So the force constants that HSE06 takes from r²SCAN don't fit that structure, and no values are given."}, "PBEsol": {"mean_conductivity_at_300_K_W_per_m_K": {"pure": 107, "1e17 per cm³": 106, "1e18 per cm³": 95.8, "1e19 per cm³": 69.2, "1e20 per cm³": 33.2, "1e21 per cm³": 11.9}, "defects_per_cm3_that_lower_it_by": {"a tenth": 9e+17, "half": 2.7e+19}, "with_1e20_defects_per_cm3": {"fall_at_300_K_percent": 69, "added_thermal_resistivity_at_300_K_m_K_per_kW": 21, "conductivity_at_300_K_with_part_of_the_scattering_W_per_m_K": {"the change of mass alone": 87.3, "the change of the bonds alone": 34.9}, "other_conductivities_W_per_m_K": {"at 200 K": {"pure": 168, "with_defects": 44.9}, "at 400 K": {"pure": 77.5, "with_defects": 27.3}, "at 600 K": {"pure": 48.1, "with_defects": 20.7}, "with boundaries that limit free paths to 20 nm, at 300 K": {"pure": 9.7, "with_defects": 6.95}, "with boundaries that limit free paths to 100 nm, at 300 K": {"pure": 26.1, "with_defects": 13.2}, "with boundaries that limit free paths to 1000 nm, at 300 K": {"pure": 61.0, "with_defects": 19.9}}, "below_which_half_of_the_heat_is_carried_by_relaxation_times_at_300_K": {"frequency_THz": {"pure": 1.9}, "free_path_nm": {"pure": 840}}, "mean_scattering_rates_of_phonons_at_300_K_per_ns": {"0.5 THz": {"by_the_defects": 0.24, "by_their_mass_alone": 0.0021, "by_their_bonds_alone": 0.23, "in_the_pure_crystal": 0.9}, "1 THz": {"by_the_defects": 7.8, "by_their_mass_alone": 0.04, "by_their_bonds_alone": 7.1, "in_the_pure_crystal": 2.1}, "1.5 THz": {"by_the_defects": 290, "by_their_mass_alone": 0.29, "by_their_bonds_alone": 230, "in_the_pure_crystal": 2.7}, "2 THz": {"by_the_defects": 66, "by_their_mass_alone": 2.3, "by_their_bonds_alone": 74, "in_the_pure_crystal": 7.5}, "3 THz": {"by_the_defects": 74, "by_their_mass_alone": 13, "by_their_bonds_alone": 71, "in_the_pure_crystal": 34}, "4 THz": {"by_the_defects": 69, "by_their_mass_alone": 9.4, "by_their_bonds_alone": 67, "in_the_pure_crystal": 35}}}, "lowest_resonance": {"frequency_THz": 1.6}, "the_guest's_neighbours": [{"to": "1 Si", "distance_Å": 2.29, "stretching_constant_eV_per_Å2": 9.9}, {"to": "3 Si", "distance_Å": 2.3, "stretching_constant_eV_per_Å2": 8.7}], "Ge's_neighbours_in_the_pure_crystal": [{"to": "4 Si", "distance_Å": 2.41, "stretching_constant_eV_per_Å2": 7.2}], "principal_stiffnesses_against_moving_that_atom_alone_eV_per_Å2": {"Rh": [14.1, 14.1, 16.6], "Ge in the pure crystal": [12.0, 12.0, 12.0]}}}, "agreement": "At 300 K, 1e20 of these defects per cm³ lower the mean conductivity by 73% in r²SCAN and 69% in PBEsol. So the methods agree closely on the added resistivity, whose largest value is 1.03 times the smallest. Beside that of the Ge that it replaces, the guest's mean stiffness is 16% higher in r²SCAN and 25% higher in PBEsol. In r²SCAN and PBEsol the change of the bonds alone scatters more than that of mass. The lowest resonance is at 1.6 THz in r²SCAN and 1.6 THz in PBEsol.", "structure": {"host": {"cell_in_Å": {"r²SCAN": {"a": 5.553}, "HSE06": {"a": 5.546}, "PBEsol": {"a": 5.56}}, "sites_in_r²SCAN": [["Ge", "4a", 0.0, 0.0, 0.0], ["Si", "4c", 0.25, 0.25, 0.25]], "starting_structure": "a calculated one from the Materials Project"}, "the_guest's_place_in_r²SCAN_as_fractions_of_the_cell": [0.991, 0.991, 0.009], "nearby_atoms_in_r²SCAN_in_Å_from_the_guest_with_x_along_a_and_y_in_the_plane_of_a_and_b": [["Rh", 0.0, 0.0, 0.0], ["Si", 1.39, 1.39, 1.21], ["Si", -1.21, 1.39, -1.39], ["Si", 1.39, -1.21, -1.39], ["Si", -1.35, -1.35, 1.35], ["Ge", -2.74, -2.74, -0.04], ["Ge", -2.68, 0.05, -2.79], ["Ge", 2.79, 0.05, 2.68], ["Ge", 0.04, -2.74, 2.74], ["Ge", 2.79, -2.68, -0.05], ["Ge", 0.05, -2.68, -2.79], ["Ge", -2.68, 2.79, -0.05], ["Ge", -2.74, 0.04, 2.74], ["Ge", 0.05, 2.79, 2.68], ["Ge", 2.83, 2.83, -0.06], ["Ge", 0.06, 2.83, -2.83], ["Ge", 2.83, 0.06, -2.83]]}, "notes": {"on all the methods": ["These values are for this defect alone, spread at random, with no clusters or precipitates. The higher concentrations may be far more than the crystal can dissolve.", "Scattering by the defect's spin, or by its hopping between equivalent distortions, is left out.", "Spin–orbit coupling is left out.", "In r²SCAN, the added resistivity at 1e20 per cm³ changes by 1.5% without the finest mesh of wavevectors, by relaxation times, and by 3% if the second neighbours' own force constants come from the strain alone.", "The real material's atoms are disordered, which scatters phonons strongly. This ordered model conducts much better, so a defect lowers its conductivity by a larger share.", "The pure crystal's own force constants and scattering rates were calculated once beforehand, in 105 core-hours, which the runs below leave out."]}, "run_times": ["r²SCAN relaxation in VASP, 3 runs (64 to 216 atoms): 430 to 2,071 s each on 32 vCPUs (AMD EPYC, Intel Xeon).", "r²SCAN relaxation in VASP (64 atoms): 77 s on 16 vCPUs (AMD EPYC).", "r²SCAN force constants in VASP, 2 runs (64 atoms): 352 to 1,479 s each on 16 vCPUs (AMD EPYC, Intel Xeon).", "the change in the force constants, and the supercell's stability, 4 runs: 2 s each on 4 vCPUs (AMD EPYC).", "r²SCAN force constants in VASP, 3 runs (216 atoms): 2,690 to 4,046 s each on 32 vCPUs (AMD EPYC, Intel Xeon).", "the T-matrix, and the Boltzmann equation in phono3py, 3 runs: 296 to 394 s each on 16 vCPUs (AMD EPYC, Intel Xeon).", "the scattering's phase shifts, for any resonances, 3 runs: 68 to 109 s each on 16 vCPUs (AMD EPYC, Intel Xeon).", "HSE06 relaxation in VASP (64 atoms): 1,248 s on 16 vCPUs (Intel Xeon).", "HSE06 single point, with the orbitals' phases, in VASP (64 atoms): 356 s on 16 vCPUs (Intel Xeon).", "HSE06 force constants in VASP, 3 runs (64 atoms): 1,096 to 1,500 s each on 16 vCPUs (AMD EPYC).", "PBEsol relaxation in VASP (64 atoms): 139 s on 16 vCPUs (AMD EPYC).", "PBEsol force constants in VASP (64 atoms): 444 s on 16 vCPUs (AMD EPYC)."]}